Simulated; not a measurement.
{"material": "amorphous Ge₃₀P₁₀S₄₀Se₂₀", "nominal_atomic_percent": {"Ge": 30.0, "P": 10.0, "S": 40.0, "Se": 20.0}, "how_its_cells_were_made": "A learned potential (a NEP) cooled 6 melts of about 100 atoms (starting temperature 1200 K) at 0.7 K/ps, under 0.3 GPa, and another, PET-MAD, annealed them. VASP, in r²SCAN+rVV10 without spin, then relaxed each glass's atoms and volume at 0 K. The melts were cooled under a load, which was chosen to bring six trial glasses near their measured densities. So fast a quench leaves more disorder than a real glass has, and the composition may really crystallise or unmix.", "cell": "Number 5 of 6. One cell's values scatter about the glass's.", "atoms_in_the_cell": {"Ge": 30, "P": 10, "S": 40, "Se": 20}, "structure": {"method": "A learned potential's quench, last relaxed in r²SCAN+rVV10 by our DFT code.", "cubic_cell_side_angstrom": 13.814, "positions_angstrom": {"Ge": [[7.97, 12.9, 13.61], [8.25, 7.58, 2.93], [3.05, 9.37, 11.61], [0.19, 3.07, 10.13], [7.5, 3.64, 9.53], [0.16, 6.03, 12.38], [6.98, 2.35, 6.11], [13.44, 13.01, 5.53], [12.63, 3.01, 13.28], [11.5, 11.97, 8.33], [7.55, 7.17, 13.65], [2.7, 10.87, 0.97], [11.48, 13.66, 13.31], [7.63, 11.19, 2.25], [2.56, 12.8, 3.45], [5.57, 8.94, 8.35], [6.93, 1.81, 11.85], [9.55, 4.43, 4.8], [8.65, 9.87, 8.01], [13.48, 9.4, 10.43], [3.59, 2.52, 8.98], [8.1, 7.15, 10.11], [3.65, 4.37, 2.88], [5.2, 0.09, 7.03], [11.86, 1.8, 7.1], [2.13, 7.72, 8.7], [0.64, 2.29, 2.25], [2.06, 5.82, 5.65], [12.8, 5.33, 7.16], [12.51, 5.99, 4.06]], "P": [[4.96, 12.9, 3.91], [1.01, 13.63, 1.85], [5.34, 10.94, 2.9], [12.19, 2.08, 11.18], [5.79, 4.57, 1.9], [5.52, 10.87, 9.69], [12.67, 12.96, 2.47], [1.44, 7.49, 2.65], [5.7, 2.49, 1.0], [4.7, 5.34, 0.09]], "S": [[1.85, 5.47, 2.05], [13.37, 5.17, 10.21], [0.04, 8.45, 8.42], [6.33, 5.71, 12.56], [2.94, 2.3, 2.85], [2.73, 7.32, 10.78], [0.27, 4.54, 4.98], [12.0, 0.89, 5.09], [11.78, 7.06, 5.78], [8.48, 8.34, 11.96], [5.99, 7.0, 9.37], [12.98, 0.16, 11.69], [0.95, 2.83, 0.02], [5.2, 9.98, 11.62], [4.8, 12.04, 5.83], [8.51, 1.81, 10.29], [6.96, 9.35, 6.64], [8.88, 5.1, 10.49], [9.6, 7.97, 8.68], [1.72, 13.71, 5.31], [8.28, 2.65, 4.29], [12.8, 8.14, 12.06], [7.61, 2.74, 13.75], [2.08, 10.61, 3.08], [5.56, 3.24, 10.64], [10.18, 10.95, 6.8], [7.84, 10.7, 0.08], [7.45, 0.43, 7.11], [3.49, 9.02, 7.5], [11.1, 4.45, 3.21], [6.16, 13.61, 12.41], [8.22, 13.39, 1.97], [11.4, 1.63, 0.81], [4.23, 3.27, 13.45], [9.59, 13.36, 12.16], [2.16, 2.37, 10.83], [13.16, 7.33, 2.4], [4.75, 11.76, 1.04], [8.28, 6.35, 4.9], [10.71, 3.84, 6.87]], "Se": [[10.7, 0.41, 8.64], [11.96, 11.7, 0.75], [2.25, 5.49, 7.97], [7.77, 11.31, 9.74], [7.14, 4.38, 7.33], [11.85, 5.17, 13.51], [3.98, 0.09, 9.01], [1.56, 12.68, 13.7], [9.05, 9.76, 3.59], [2.6, 8.73, 0.03], [1.77, 7.99, 4.87], [11.5, 10.78, 10.38], [6.2, 8.0, 1.68], [12.75, 11.32, 4.04], [4.22, 5.22, 4.99], [13.74, 12.1, 7.65], [4.68, 1.98, 5.69], [1.56, 10.92, 10.67], [9.4, 6.5, 1.18], [0.23, 2.43, 7.77]]}}, "density": {"method": "The volume that VASP's r²SCAN+rVV10 gave after the learned potential's quench.", "known_error": "It was about 4% under the measured density in 32 chalcogenide glasses and films.", "g_per_cm3": 3.37}, "thermal_conductivity": {"method": "Calculated by the harmonic theory of Allen and Feldman, in r²SCAN+rVV10 without spin, by our plane-wave PAW DFT code. That relaxed the cell's atoms again at its volume, to 0.003 eV/Å, and found its force constants by perturbation theory, at 300 eV and Γ. They were interpolated to 4×4×4 wavevectors, with the long-ranged forces of the Born charges. A mode's diffusivity sums its couplings to the others by the heat flux, and we gave that sum's delta function a Gaussian's standard deviation of 0.57 meV, which is four spacings of the lower half of the modes. The modes have Bose–Einstein statistics, and the structure is frozen at every temperature. Anharmonicity, the long free paths of sound waves, any electrons' heat and a film's interfaces are left out.", "known_error": "It usually reads low, and it failed its check on changes. For about 35 chalcogenide glasses and films at room temperature, it gave a median of about 0.75 of the measured value, and 0.6 to 1.15 for eight in ten. Most bulk selenides read about 0.7, as did Ge₂Sb₂Te₅, the best-measured film, while one laboratory's films and two Te-rich glasses mostly read high. It followed the changes among bulk Ge–Ga–Se glasses, but among like tellurides it did worse than assuming none. Other temperatures are unchecked, and many such glasses soften or crystallise below 600 K.", "at_300_k_w_per_m_k": 0.208, "along_x_y_and_z_at_300_k_w_per_m_k": [0.21, 0.189, 0.224], "by_temperature_w_per_m_k": {"100 K": 0.173, "150 K": 0.191, "200 K": 0.2, "250 K": 0.205, "300 K": 0.208, "400 K": 0.211, "500 K": 0.213, "600 K": 0.213}}, "dielectric_response": {"method": "Perturbation theory in r²SCAN+rVV10 by our DFT code, on one shifted k-point, with the ions' part from the harmonic modes at Γ. One soft mode can dominate that part in a cell.", "known_error": "These weren't checked against measurements, and defect levels in a quenched cell's gap can inflate them. In 99 chalcogenide cells the electronic constant was a median 6% above that of a method in VASP, and the static one 9%. In this cell, the program warned that the k-points may be too few for this response.", "electronic_dielectric_constant": 6.39, "static_dielectric_constant": 9.2, "mean_born_charges_e": {"Ge": 2.51, "P": 0.57, "S": -1.44, "Se": -1.17}}, "run_times": ["r²SCAN+rVV10 relaxation, perturbation theory with a field and Allen–Feldman sums in our DFT code (100 atoms): 667 s on 16 vCPUs (AMD EPYC)."]}